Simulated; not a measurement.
{"formula": "TiCoSn", "space_group": "F-43m", "property": "relaxed structure and ground state", "method": {"name": "RPBE", "program": "dft", "in_general": "The crystal is relaxed with density functional theory in a plane-wave PAW code, using RPBE, a GGA functional, with spin. DFT starts from a learned potential's guess (PET-MAD or PET-OMat) where that lies near the starting structure, and from the starting structure too where the guess goes far. A few collinear magnetic orders are tried wherever a moment survives, and the relaxation keeps the starting symmetry unless such an order lowers it. All this is at 0 K, for perfectly ordered crystals, without zero-point energy, spin–orbit coupling, a Hubbard U or long-range dispersion forces."}, "caution": "Some of these results are doubtful; see the notes after them.", "structure": {"cell": {"a": 6.003}, "sites": [["Ti", "4a", 0, 0, 0], ["Co", "4c", 0.25, 0.25, 0.25], ["Sn", "4b", 0.5, 0.5, 0.5]], "relaxed_in": "RPBE", "starting_structure": "a calculated one from the Materials Project", "before_relaxation": {"space_group": "F-43m", "cell": {"a": 5.951}, "sites": [["Ti", "4a", 0, 0, 0], ["Co", "4c", 0.25, 0.25, 0.25], ["Sn", "4b", 0.5, 0.5, 0.5]]}}, "values": {"volume_Å3_per_atom": 18.02, "density_g_per_cm3": 6.93, "formation_energy_eV_per_atom": -0.281, "band_gap_eV": 0.0, "magnetic_order": "ferromagnetic", "net_spin_moment_μB_per_formula_unit": 0.88, "largest_atomic_spin_moment_μB": 0.36}, "notes_on_the_results": {"notes": ["Relaxed TiCoSn: space group F-43m, 3 atoms in the primitive cell, 18.02 Å³ per atom, 6.93 g/cm³", "Neighbours: Ti has 4 Co at 2.60 Å and 6 Sn at 3.00 Å. Co has 4 Ti at 2.60 Å and 4 Sn at 2.60 Å. Sn has 4 Co at 2.60 Å and 6 Ti at 3.00 Å.", "Formation energy: −0.281 eV per atom, from hcp Ti (space group P6_3/mmc), ferromagnetic hcp Co (space group P6_3/mmc) and grey Sn (space group Fd-3m).", "Magnetism: ferromagnetic, with a net moment of 0.88 μB per formula unit (μ₀M = 0.190 T). The moments within atomic spheres, whose radii are about 0.4 of each atom's shortest bond and so grow with it, are Ti 0.30, Co 0.36 μB. DFT often gives a metal weak moments that the real one lacks, so these may not be real.", "This is the lowest state found from six collinear starts. On the structure relaxed from parallel spins, rougher runs with fewer k-points give the states these energies in meV per Ti or Co atom, by the share of Co–Co pairs that are opposed: parallel, 0; 2/3 at 4.24 Å (no moment on Ti), +5.6; no moments, +10.1. With each relaxed and with the full k-points, the best other state lies 5.7 meV per Ti or Co atom higher.", "Band gap (RPBE): none, so it is a metal. The density of states at the Fermi level, averaged over about 0.1 eV, is 1.45 per eV per atom. Its spin polarisation is 57%, in favour of the minority spin. It isn't a half-metal: the majority spin has a gap of 0.80 eV, but the Fermi level lies 0.08 eV below it."]}, "run_times": {"this_calculation": ["The learned potential PET-OMat, first guess at the structure, which DFT may not use (3 atoms): 9 s on 4 vCPUs (AMD EPYC).", "RPBE single point, 8 runs: from 5 s (3 atoms, 6×6×6 k-mesh, spin-polarised) to 84 s (6 atoms, 2,048 k-points, spin-polarised) on 4 vCPUs (Intel Xeon), summing to 2.8 min.", "RPBE relaxation, 2 runs (3 atoms, spin-polarised): 14 s (9×9×9 k-mesh, 5 steps) and 27 s (16×16×16 k-mesh, 3 steps) on 4 vCPUs (Intel Xeon).", "RPBE relaxation (6 atoms, 2,048 k-points, spin-polarised, 4 steps): 22 s on 16 vCPUs (Intel Xeon).", "RPBE single point (3 atoms, 9×9×9 k-mesh, spin-polarised, light settings): 10 s on 4 vCPUs (Intel Xeon).", "RPBE single point with band energies, 3 runs (3 atoms, 16×16×16 k-mesh, spin-polarised): from 20 s (bands at 145 k-points) to 28 s (bands at 30 k-points) on 4 vCPUs (Intel Xeon), summing to 72 s.", "Together these used 26 vCPU-minutes."]}}